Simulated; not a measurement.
{"formula": "Fe4As5O13", "space_group": "P-1", "property": "Bader charges", "method": {"name": "r²SCAN+U (U = 2.5 eV on Fe), with Bader's analysis of the density", "program": "our DFT code", "known_error": "In our tests on over 100 crystals, our DFT code's and VASP's mean charges of an element differed by 0.01 e in the median, and by about 0.3 e at most, in perchlorates, where our DFT code's match a calculation with all the electrons."}, "notes": ["Sites are numbered by element in the order of the structure's list, and are given only where an element's atoms differ by 0.05 e or more.", "A Bader charge is not an oxidation state: in a salt it's usually smaller, and in an alloy it also counts how the atoms share the space.", "Our own script averages the atoms' charges, and gives any maximum of the density on a bond between two like atoms of a non-metal or metalloid to those atoms.", "The remaining notes are on the crystal's structure and ground state.", "In our tests on oxides, the gap in r²SCAN with a U missed measured ones by 0.5 eV on average, and was about as often too wide as too narrow.", "r²SCAN+U can choose the wrong magnetic order, or give one to a crystal that really has none."], "caution": "The crystal's structure or ground state is in some doubt; see the notes after the results.", "values": {"mean_charges_e": {"Fe": 1.85, "As": 1.8, "O": -1.26}, "charges_of_unlike_sites_e": {"Fe1": 1.97, "Fe2": 1.97, "Fe3": 1.96, "Fe4": 1.95, "Fe5": 1.52, "As1": 1.82, "As2": 1.82, "As3": 1.82, "As4": 1.75, "As5": 1.8}, "mean_basin_volumes_Å3": {"Fe": 8.4, "As": 18.1, "O": 13.6}}, "structure": {"cell": {"a": 9.02, "b": 9.176, "c": 9.186, "alpha": 94.13, "beta": 115.95, "gamma": 112.76}, "sites": [["Fe", "1a", 0, 0, 0], ["Fe", "1b", 0, 0, 0.5], ["Fe", "2i", 0.2669, 0.2016, 0.3827], ["Fe", "2i", 0.3494, 0.3835, 0.8035], ["Fe", "2i", 0.4687, 0.218, 0.106], ["As", "2i", 0.1008, 0.7962, 0.3008], ["As", "2i", 0.161, 0.838, 0.8317], ["As", "2i", 0.2138, 0.4303, 0.0968], ["As", "2i", 0.2962, 0.5506, 0.5399], ["As", "2i", 0.4681, 0.0965, 0.7384], ["O", "2i", 0.0052, 0.1493, 0.3546], ["O", "2i", 0.0186, 0.3665, 0.8914], ["O", "2i", 0.0936, 0.2059, 0.6855], ["O", "2i", 0.14, 0.9697, 0.222], ["O", "2i", 0.1435, 0.2388, 0.148], ["O", "2i", 0.2186, 0.0207, 0.9709], ["O", "2i", 0.2632, 0.0658, 0.5515], ["O", "2i", 0.2922, 0.5656, 0.734], ["O", "2i", 0.3659, 0.9177, 0.8007], ["O", "2i", 0.3724, 0.4105, 0.0378], ["O", "2i", 0.376, 0.3964, 0.5819], ["O", "2i", 0.4739, 0.2441, 0.8762], ["O", "2i", 0.4908, 0.2651, 0.371]], "relaxed_in": "r²SCAN+U (U = 2.5 eV on Fe)", "starting_structure": "a calculated one from the Materials Project"}, "ground_state": {"method": "r²SCAN+U", "program": "our DFT code", "energy_above_hull_meV_per_atom": 0, "magnetic_order": "ferrimagnetic", "kind_of_order_is_decided_in_this_method": false}, "notes_on_the_results": {"notes": ["The remaining notes are on the crystal's structure and ground state.", "The crystal's relaxation began in space group P1 with 44 atoms in the primitive cell, and ended within 0.03 Å of the higher symmetry of space group P-1.", "The magnetic order is undecided, since the lowest states are too close to rank with confidence."]}, "run_times": {"this_property": ["Our DFT code, r²SCAN+U single point with Bader charges (44 atoms, 4×4×4 k-mesh, spin-polarised): 11 min on 16 vCPUs (Intel Xeon)."]}}